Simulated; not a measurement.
{"formula": "CuMg2TeO6", "space_group": "P1", "property": "dielectric response", "method": {"name": "r²SCAN finite displacements for the vibrations and the Born charges, by forces and Berry phases, and HSE06 perturbation theory for the electronic permittivity, at 0 K, in its magnetic order", "program": "dft", "known_error": "In our tests of this method on magnetic insulators in which HSE06 gave a value, most of them with a U, the electronic permittivity was typically 5% from the measured one (12 crystals, whose mean errors reached 10%), and the static one typically 7% (15, many measured at room temperature, whose mean errors reached 21%)."}, "notes": ["Perturbation theory here doesn't take r²SCAN with spin, so the electronic permittivity is HSE06's, on the same structure.", "The indices and the reflectance, at normal incidence, hold well below the gap and above the vibrations, and the polarisability is by Clausius and Mossotti's relation. A single permittivity is a mean over directions, and the single index and the reflectance follow from the mean electronic permittivity. The principal indices are listed lowest first, and the birefringence is their spread.", "Tensors have x along a and y in the plane of a and b, and a Born tensor is that of the atom at its site's listed position, with a row for each direction of the field. An element's sites are numbered in the structure's order.", "The listed frequencies are harmonic, at Γ and transverse, with each degenerate set given once. Stability away from Γ wasn't calculated.", "The static permittivity is for a cell that keeps its shape, so it leaves out any part from a piezoelectric strain.", "The values leave out spin–orbit coupling.", "The remaining notes are on the crystal's structure and ground state.", "r²SCAN can choose the wrong magnetic order, or give one to a crystal that really has none."], "caution": "Some of these results are doubtful; see the notes after them.", "values": {"static_permittivity": 10.3, "electronic_permittivity": 3.67, "ionic_permittivity": 6.59, "refractive_index": 1.92, "principal_refractive_indices": [1.861, 1.936, 1.949], "birefringence": 0.087, "reflectance_below_the_gap": 0.099, "electronic_polarisability_Å3_per_formula_unit": 12.0, "static_permittivity_tensor": [[9.83, -0.69, 0.81], [-0.69, 8.88, -0.58], [0.81, -0.58, 12.1]], "electronic_permittivity_tensor": [[3.73, 0.05, -0.04], [0.05, 3.55, 0.13], [-0.04, 0.13, 3.73]], "born_charges_e": [{"site": "Cu", "mean": 2.2, "tensor": [[2.28, 0.46, -0.09], [-0.08, 1.94, 0.24], [-0.23, 0.23, 2.4]]}, {"site": "Mg1", "mean": 2.06, "tensor": [[2.08, 0.17, 0], [-0.1, 2.29, 0.09], [-0.06, -0.1, 1.8]]}, {"site": "Mg2", "mean": 2.14, "tensor": [[2.08, -0.18, -0.03], [0.22, 2.13, -0.21], [-0.02, -0.02, 2.21]]}, {"site": "Te", "mean": 5.2, "tensor": [[5.52, -1.07, -0.02], [0.67, 4.72, 0.53], [0.39, 0.52, 5.37]]}, {"site": "O1", "mean": -1.98, "tensor": [[-2.17, -0.08, -0.63], [-0.23, -1.66, -0.13], [-0.92, -0.17, -2.11]]}, {"site": "O2", "mean": -1.89, "tensor": [[-1.91, 0.44, 0.61], [0.19, -1.88, -0.32], [0.53, -0.22, -1.89]]}, {"site": "O3", "mean": -1.91, "tensor": [[-1.86, -0.07, 0.34], [-0.28, -2.05, 0.23], [0.42, 0.37, -1.81]]}, {"site": "O4", "mean": -1.93, "tensor": [[-1.84, -0.08, 0.02], [-0.4, -1.98, 0.38], [-0.07, 0.25, -1.96]]}, {"site": "O5", "mean": -1.99, "tensor": [[-2.05, 0.4, 0.4], [0.2, -1.9, -0.45], [0.48, -0.62, -2.0]]}, {"site": "O6", "mean": -1.91, "tensor": [[-2.12, 0.01, -0.59], [-0.2, -1.61, -0.35], [-0.52, -0.26, -2.01]]}], "infrared_active_frequencies_cm-1": [143, 169, 217, 232, 242, 268, 297, 307, 314, 319, 341, 369, 387, 404, 421, 430, 449, 463, 506, 516, 533, 559, 604, 624, 649, 676, 714], "permittivity_that_each_adds": [0.44, 0.79, 0.37, 0.56, 0.05, 0.06, 0.12, 0.01, 0.43, 0.35, 0.24, 0.23, 0.02, 0.03, 0.02, 0.2, 0.57, 0.38, 0.32, 0.67, 0.21, 0.02, 0.05, 0.16, 0.14, 0.07, 0.04], "other_optical_frequencies_cm-1": [], "highest_polar_longitudinal_frequency_cm-1": 775}, "structure": {"cell": {"a": 5.014, "b": 5.212, "c": 5.339, "alpha": 63.74, "beta": 89.63, "gamma": 62.1}, "sites": [["Cu", "1a", 0, 0, 0], ["Mg", "1a", 0.2101, 0.5729, 0.6203], ["Mg", "1a", 0.7401, 0.5412, 0.1491], ["Te", "1a", 0.5146, 0.9749, 0.5315], ["O", "1a", 0.1403, 0.0778, 0.3088], ["O", "1a", 0.2893, 0.1016, 0.7955], ["O", "1a", 0.4429, 0.4131, 0.3395], ["O", "1a", 0.5893, 0.534, 0.7872], ["O", "1a", 0.7903, 0.8087, 0.3119], ["O", "1a", 0.8978, 0.8008, 0.8086]], "relaxed_in": "r²SCAN", "starting_structure": "a calculated one from the Alexandria database"}, "ground_state": {"method": "r²SCAN", "program": "dft", "energy_above_hull_meV_per_atom": 46, "magnetic_order": "antiferromagnetic"}, "notes_on_the_results": {"notes": ["Of the 6.59 that the ions add to the mean permittivity, 0.79 comes from the vibration at 169 cm⁻¹ (kinetic energy 43% O, 32% Mg and 18% Cu), 0.67 from that at 516 cm⁻¹ (79% O and 15% Mg) and 0.57 from that at 449 cm⁻¹ (77% O and 18% Mg). The lowest vibration that adds 0.1 or more is at 143 cm⁻¹ (67% Cu, 12% Te and 12% Mg), and adds 0.44. The polar vibrations' mean frequency, weighted by what each adds and taken over inverse squares, is 264 cm⁻¹.", "The lowest optical vibration's kinetic energy is 67% Cu, 12% Te and 12% Mg, and the highest one's 97% O.", "Where the gap without exact exchange is narrow or closed, as it is here, HSE06's electronic permittivity can be far off.", "For comparison, the crystal was relaxed again and calculated wholly in PBEsol, with a U of 7 eV on Cu. Its volume there is 0.4% larger. Its gap on the k-mesh is then 1.82 eV. That gives a mean electronic permittivity of 4.50 and a static one of 11.4, with the lowest vibration at 140 cm⁻¹. That relaxation, and any run in PBEsol with phonons or Berry phases, count in this record's times, but not in its values.", "The remaining notes are on the crystal's structure and ground state.", "Without a U, the gap in r²SCAN of a compound with moments on an open d shell can be several times too narrow."]}, "run_times": {"this_property": ["r²SCAN finite-difference Γ-point phonons with their ground state (20 atoms, 108 k-points, spin-polarised): 44 min on 16 vCPUs (Intel Xeon).", "r²SCAN single point with Berry-phase polarisation, 61 runs (20 atoms, 280 k-points, spin-polarised): 38 s to 2.7 min each on 16 vCPUs, summing to 85 min.", "HSE06 single point (20 atoms, 40 k-points, spin-polarised): 1.9 min on 16 vCPUs (Intel Xeon).", "HSE06 DFPT permittivity and Born charges with their ground state (20 atoms, 40 k-points, further k-points of its own for the field's response, spin-polarised): 9.0 min on 32 vCPUs (Intel Xeon).", "PBEsol+U single point, 4 runs (20 atoms, spin-polarised): from 14 s (24 k-points, light settings) to 55 s (60 k-points) on 4 vCPUs (Intel Xeon), summing to 2.1 min.", "PBEsol+U single point (20 atoms, 196 k-points, spin-polarised): 24 s on 16 vCPUs (AMD EPYC).", "PBEsol+U search for the lowest filling of the orbitals, 2 runs (20 atoms, 12 k-points, spin-polarised, light settings): 11 to 21 s each on 4 vCPUs (Intel Xeon).", "PBEsol+U relaxation (20 atoms, 60 k-points, spin-polarised, 6 steps): 28 s on 16 vCPUs (Intel Xeon).", "PBEsol+U single point with band energies, 3 runs (20 atoms, 196 k-points, spin-polarised): from 49 s (bands at 134 k-points) to 69 s (bands at 37 k-points) on 16 vCPUs (Intel Xeon), summing to 2.9 min.", "PBEsol+U DFPT Γ-point phonons, permittivity and Born charges with their ground state (20 atoms, 80 k-points, further k-points of its own for the field's response, spin-polarised): 4.9 min on 16 vCPUs (Intel Xeon).", "Together these used 42 vCPU-hours."]}}